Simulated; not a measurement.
{"formula": "RhPd2Pt", "space_group": "P6_3/mmc", "property": "orbital make-up of the electronic states", "method": {"name": "r²SCAN, with Löwdin's projections of the states", "program": "our DFT code", "known_error": "In our tests on 61 crystals, our DFT code and VASP agreed within 0.05 eV on a centre and 1 point on a share nine times in ten, but another choice of orbitals often changes a share by 10 to 60% of itself, and typically moves a centre by 0.1 eV, or by 0.3 for an early metal's d and 0.7 for a metal's p."}, "notes": ["Our DFT code projects the states on free atoms' orbitals, made orthogonal by Löwdin's method, and our own script averages over energy, so counts and shares are approximate.", "A shell's centre is the mean energy of the middle 80% of its filled states, over all its element's atoms, and its marks are the means around their 10% and 90% points. Its count includes its share of the bonds, so a formally empty shell has one too.", "Energies are from the Fermi level, and states are counted down to −12 eV. A shell may have gaps between its marks, so its centre is a mean and needn't be a level. Weight in a distant band can pull a mark far out, and the centre too.", "Densities of states are of both spins, and are converged to about 5%, except beside narrow peaks and in dips. Those at the Fermi level are averaged over about 0.1 eV, so beside a steep edge they take in its tail.", "The rest of the states lies in shells that aren't named, such as most elements' outer s, or in no orbital, as between the atoms. Most metals' empty p shells aren't projected on, so their neighbours' counts and shares take in part of that weight.", "These states are calculated without spin–orbit coupling, which would split Pt 5d.", "The remaining notes are on the crystal's structure and ground state.", "The magnetic orders were compared without spin–orbit coupling, which is strong on Rh, and can change which is lowest.", "r²SCAN can give a metal moments that are too large, or that the real one lacks, and can choose the wrong order."], "caution": "The crystal's structure or ground state is in some doubt; see the notes after the results.", "structure": {"cell": {"a": 2.743, "c": 18.197}, "sites": [["Rh", "2a", 0, 0, 0], ["Pd", "4f", "1/3", "2/3", 0.6213], ["Pt", "2c", "1/3", "2/3", 0.25]], "relaxed_in": "r²SCAN", "starting_structure": "a calculated one from the Alexandria database"}, "values": {"filled_shells": {"Rh 4d": {"electrons_per_atom": 8.1, "centre_eV": -2.73, "lower_mark_eV": -5.1, "upper_mark_eV": -0.5}, "Pd 4d": {"electrons_per_atom": 9.2, "centre_eV": -2.86, "lower_mark_eV": -5.1, "upper_mark_eV": -0.6}, "Pt 5d": {"electrons_per_atom": 9.0, "centre_eV": -3.2, "lower_mark_eV": -5.7, "upper_mark_eV": -0.7}}, "states_at_the_fermi_level_per_eV_per_atom": 1.25, "mean_states_per_eV_per_atom_in_ranges_from_the_fermi_level": {"−1.5 to 0 eV": 1.53, "−0.3 to 0 eV": 1.43, "0 to 0.3 eV": 1.04, "0 to 1.5 eV": 0.64}, "shares_at_the_fermi_level_percent": {"Pd 4d": 44, "Rh 4d": 30, "Pt 5d": 20, "the rest": 6}, "states_at_the_fermi_level_per_eV_per_atom_of_its_element": {"Rh 4d": 1.48, "Pd 4d": 1.11, "Pt 5d": 0.99}}, "ground_state": {"method": "r²SCAN", "program": "our DFT code", "energy_above_hull_meV_per_atom": 47, "magnetic_order": "antiferromagnetic", "kind_of_order_is_decided_in_this_method": false}, "notes_on_the_results": {"notes": ["Within 1.5 eV of the Fermi level the density of states, per eV and atom and averaged over about 0.1 eV, is highest (1.70) at −0.40 eV. Within 1.5 eV of the Fermi level it is lowest (0.26) at the upper end of that range.", "The remaining notes are on the crystal's structure and ground state.", "The magnetic order is undecided, since the lowest states are too close to rank with confidence."]}, "run_times": {"this_property": ["Our DFT code, r²SCAN single point with density of states (8 atoms, 675 k-points, 2,916-point k-mesh for the density of states, spin-polarised): 53 s on 16 vCPUs (AMD EPYC)."]}}